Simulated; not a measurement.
{"formula": "HfZn2", "space_group": "P-62m", "property": "plasma frequency and Fermi velocity", "method": {"name": "r²SCAN", "program": "The DFT code and BoltzTraP2 26.3.1", "known_error": "In our tests on 28 metals, its plasma frequencies missed the measured ones by 13% in the median and were mostly too high, most of all in the magnets Fe and FeSn, at 1.7 and 2.6 times the measured."}, "notes": ["BoltzTraP2 interpolated the bands from 288 irreducible k-points. The sums over the Fermi surface are at 300 K, without spin–orbit coupling. The plasma frequency is Drude's, unscreened. All electrons are taken to have one mean free path λ, which isn't calculated. Correlations that make electrons heavier are left out."], "values": {"plasma_frequency_eV": 1.85, "rms_fermi_velocity_1e5_m_per_s": 3.61, "resistivity_times_mean_free_path_1e-16_ohm_m2": 54.7, "lowest_plasma_frequency_eV": 1.41, "highest_plasma_frequency_eV": 2.51, "resistivity_times_mean_free_path_along_best_axis_1e-16_ohm_m2": 32.0, "resistivity_times_mean_free_path_along_worst_axis_1e-16_ohm_m2": 84.6}, "structure": {"cell": {"a": 6.482, "c": 4.038}, "sites": [["Hf", "3f", 0.4366, 0, 0], ["Zn", "1a", 0, 0, 0], ["Zn", "2d", "1/3", "2/3", 0.5], ["Zn", "3g", 0.7592, 0, 0.5]], "relaxed_in": "r²SCAN", "starting_structure": "a calculated one from the Alexandria database"}, "ground_state": {"method": "r²SCAN", "program": "dft", "energy_above_hull_meV_per_atom": 0, "magnetic_order": "none"}, "notes_on_the_results": {"notes": ["The plasma frequency is 1.41 eV in the ab plane and 2.51 along c, with a root mean square of 1.85. On their own k-mesh, these sums have 0.16 states per eV and atom at the Fermi level.", "The resistivity times λ is 84.6 × 10⁻¹⁶ Ω m² in the ab plane and 32.0 along c, with a harmonic mean of 54.7."]}, "run_times": {"this_property": ["r²SCAN single point with band energies, 2 runs (9 atoms, 360 k-points): 22 s (bands at 56 k-points) and 32 s (bands at 126 k-points) on 4 vCPUs (AMD EPYC).", "r²SCAN single point with band energies, 3 runs (9 atoms, 360 k-points): from 15 s (bands at 288 k-points) to 22 s (bands at 320 k-points) on 16 vCPUs (AMD EPYC), summing to 58 s.", "BoltzTraP2, band interpolation and Boltzmann transport, 3 runs (9 atoms, 5 bands): from 3 s (56 irreducible k-points) to 6 s (288 irreducible k-points) on 4 vCPUs (Intel Xeon), summing to 13 s.", "Together these used 20 vCPU-minutes."]}}